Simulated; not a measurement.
{"formula": "Y2PdPt3Si4", "space_group": "P-4m2", "property": "optical response and colour of a metal", "method": {"name": "r²SCAN", "program": "dft", "known_error": "In our tests on 21 metals, its reflectance near 633 nm missed the measured one by 4 percentage points in the median, but by 19 to 28 in copper, TiN and AuAl₂, and in an earlier test by 38 in VN."}, "notes": ["The spectrum is that of independent particles, without local fields or spin–orbit coupling. The free electrons' damping isn't calculated, but taken as 0.1 eV. The transitions between bands are smeared by 0.1 eV, and their lifetimes, which would smooth peaks and dips, are left out.", "A reflectance is a flat surface's at normal incidence, and the colour is that of its mirror reflection in daylight. They and ε are means over polarisations. The film is free-standing and has that mean ε, and the sunlight is AM1.5G. The sphere is far smaller than the wavelength, and a value for a range is a mean over photon energy.", "The lowest plasmon is taken as the first energy at which ε₁ rises through zero with an ε₂ under 2, or under 5 if that zero is sharp. The strongest peak of energy loss can lie far higher. Over 8 eV ε₁ often grazes zero, so the plasmon can be many eV wide, and another zero could have counted. Its energy hasn't been tested against measurement."], "values": {"unscreened_plasma_energy_of_free_electrons_eV": 4.85, "least_unscreened_plasma_energy_over_polarisations_eV": 3.74, "polarisation_of_plasmon_and_onset": "across c", "lowest_plasmon_eV": 18.24, "interband_onset_eV": null, "reflectance_percent": {"450 nm": 36, "550 nm": 42, "633 nm": 48, "650 nm": 51}, "permittivity_at_633_nm": {"ε1": -3.1, "ε2": 10}, "interband_ε2": {"0.5 eV": 53, "0.75 eV": 28, "1 eV": 23, "1.25 eV": 24, "1.5 eV": 17, "2 eV": 9.6, "3 eV": 9.7, "5 eV": 8.1}, "plasmonic_quality_−ε1/ε2_at_633_nm": 0.31, "colour_CIELAB": {"L*": 71, "a*": 1, "b*": 7, "C*": 7}, "sunlight_absorbed_by_an_opaque_piece_percent": 43, "daylight_through_a_10_nm_film_percent": 41, "width_of_hyperbolic_range_eV": 0.0, "absorption_of_a_small_sphere_in_water_um2_per_um3": {"400 to 700 nm": 21, "700 to 1350 nm": 7.3}, "mean_interband_ε2_from_800_to_2500_nm": 27}, "structure": {"cell": {"a": 4.168, "c": 9.862}, "sites": [["Y", "2g", 0, 0.5, 0.2526], ["Pd", "1a", 0, 0, 0], ["Pt", "1b", 0.5, 0.5, 0], ["Pt", "2g", 0, 0.5, 0.6244], ["Si", "1c", 0.5, 0.5, 0.5], ["Si", "1d", 0, 0, 0.5], ["Si", "2g", 0, 0.5, 0.8669]], "relaxed_in": "r²SCAN", "starting_structure": "a calculated one from the Alexandria database"}, "ground_state": {"method": "r²SCAN", "program": "dft", "energy_above_hull_meV_per_atom": 0, "magnetic_order": "none"}, "notes_on_the_results": {"notes": ["The free electrons' plasma energy is 4.85 eV (5.3 across c and 3.7 along c). The plasmon is given for light polarised across c, where the crystal conducts best. That polarisation's ε₁ first rises through zero at 2.02 eV, but with an ε₂ of 8.3 that is too damped to count as a plasmon. The lowest zero that is sharp, or has little loss, is the plasmon at 18.24 eV.", "For light polarised across c, the ε₂ of the transitions between bands is already over 1 at 0.3 eV, the lowest energy that is looked at, so no onset is given. A clear window, in which it stays under 1 just above the plasmon, is looked for only where the plasmon lies under 5 eV.", "At 633 nm, by axis, ε is −1.1 + 8.5i across c and −7.1 + 14i along c. Depending on the polarisation, it reflects 43% across c and 60% along c, a contrast of 18 points by the unrounded values.", "The absorption of a small sphere of it in water has no strong, clear peak between 0.5 and 5 eV, but rises to 52 μm² per μm³ by 5 eV. The sphere's plasmon needs ε₁ near −3.5 and a small ε₂.", "From 5.15 eV to 6.50 eV, ε₁ is negative for one polarisation and positive for another, and that is the widest of several such stretches. But to count as hyperbolic it has to be larger in size than ε₂ in both, and no such range is 0.05 eV wide. Within that stretch it comes nearest at 5.64 eV, where ε is 1.4 + 6.3i across c and −1.3 + 7.4i along c."]}, "run_times": {"this_property": ["r²SCAN single point with independent-particle optics (10 atoms, 384 k-points, 192-point k-mesh for the optics, 139 bands, k·p interpolation between the k-points): 82 s on 4 vCPUs (AMD EPYC)."]}}